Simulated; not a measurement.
{"formula": "In8Ga3", "space_group": "C2/m", "property": "relaxed structure and formation energy", "method": {"name": "r²SCAN", "program": "dft", "known_error": "On alloys and other crystals with few anions or none in our tests, it missed measured formation enthalpies by 0.05 eV per atom and volumes by 1.5% on average. Its competing phases and elements may have used any of our builds. Put on one zero, their energies agreed within 0.13 meV per atom in nine of ten, but about one magnetic run in fifty ended in another state."}, "notes": ["DFT took every step of the relaxation. No distortion of lower symmetry was looked for, except any that an order of spins or orbitals brings, so the crystal may be unstable against one.", "The hull is built from a list of measured and predicted phases of these elements, in the same method. Most of those were relaxed by a learned potential and then loosely by DFT, which in a few left the potential's cell as it was.", "The states at the Fermi level are averaged over about 0.1 eV.", "A label such as In1 counts that element's sites, in the structure's order.", "The formation energy is relative to tetragonal In and α-Ga."], "caution": "Some of these results are doubtful; see the notes after them.", "structure": {"cell": {"a": 13.536, "b": 4.391, "c": 9.33, "beta": 93.15}, "sites": [["In", "4i", 0.1634, 0, 0.1988], ["In", "4i", 0.1894, 0, 0.8597], ["In", "4i", 0.3262, 0, 0.5605], ["In", "4i", 0.4808, 0, 0.2171], ["Ga", "2a", 0, 0, 0], ["Ga", "4i", 0.0831, 0, 0.5774]], "relaxed_in": "r²SCAN", "before_relaxation": {"source": "a calculated one from the Alexandria database", "space_group": "C2/m", "cell": {"a": 11.462, "b": 5.304, "c": 9.11, "beta": 91.26}, "sites": [["In", "4i", 0.159, 0, 0.2639], ["In", "4i", 0.2473, 0, 0.8901], ["In", "4i", 0.3554, 0, 0.5274], ["In", "4i", 0.4527, 0, 0.1748], ["Ga", "2a", 0, 0, 0], ["Ga", "4i", 0.0825, 0, 0.6217]]}}, "values": {"formation_energy_eV_per_atom": 0.052, "energy_above_hull_meV_per_atom": 66, "cohesive_energy_eV_per_atom": 2.47, "band_gap_eV": 0.0, "states_at_fermi_level_per_eV_per_atom": 0.41, "unenhanced_sommerfeld_coefficient_mJ_per_K2_per_mol_of_atoms": 0.97, "density_g_per_cm3": 6.76, "volume_Å3_per_atom": 25.17, "magnetic_order": "none", "dimensions_of_bonding": 3, "is_polar": false, "nearest_neighbours_Å": {"Ga–Ga": 2.61, "In–Ga": 2.81}, "neighbours": {"In1": "1 Ga at 2.81 Å and 7 In at 3.03 to 3.32 Å", "In2": "2 Ga at 2.93 and 2.94 Å and 8 In at 3.03 to 3.73 Å", "In3": "3 Ga (2 at 2.86 and 1 at 3.30 Å) and 6 In at 3.14 to 3.43 Å", "In4": "4 Ga (2 at 3.01 and 2 at 3.07 Å) and 5 In (2 at 3.23, 1 at 3.25 and 2 at 3.32 Å)", "Ga1": "8 In (2 at 2.81, 2 at 2.94 and 4 at 3.01 Å) [distorted cube]", "Ga2": "1 Ga at 2.61 Å and 6 In at 2.86 to 3.30 Å"}, "lowest_mixture_of_other_formulas": [{"formula": "In", "space_group": "Cmce", "share_of_atoms": 0.727, "formation_energy_eV_per_atom": -0.019, "lies_below_the_elements_reference": true, "structure_is_by_analogy": true}, {"formula": "Ga", "share_of_atoms": 0.273}], "energy_above_that_mixture_meV_per_atom": 66}, "notes_on_the_results": {"notes": ["In a separate calculation of its elastic constants at 0 K, a strain lowered the structure's energy, so it came out mechanically unstable. These values are for it undistorted.", "The crystal's relaxation moved far from the starting structure.", "Started from a learned potential's guess instead, DFT relaxes the crystal into another form, which isn't clearly lower.", "Another structure of this formula, one from Alexandria in space group C2/m too but with its atoms arranged differently, lies 18 meV per atom above the crystal.", "No moments survive from a start with parallel spins."]}, "run_times": {"relaxation_and_ground_state": ["The learned potential PET-MAD, first guess at the structure, which DFT may not use (11 atoms): 19 s on 4 vCPUs (Intel Xeon).", "r²SCAN single point, 4 runs (11 atoms): from 13 s (108 k-points, light settings) to 33 s (50 k-points, spin-polarised) on 4 vCPUs (Intel Xeon), summing to 82 s.", "r²SCAN single point, 4 runs (11 atoms): from 13 s (108 k-points, spin-polarised, light settings) to 22 s (324 k-points) on 16 vCPUs, summing to 71 s.", "r²SCAN relaxation, 6 runs (11 atoms): from 12 s (144 k-points, 11 steps) to 57 s (180 k-points, 15 steps) on 16 vCPUs, summing to 3.0 min.", "r²SCAN single point with band energies (11 atoms, 162 k-points, bands at 236 k-points): 26 s on 16 vCPUs (Intel Xeon).", "Together these used 81 vCPU-minutes."]}}